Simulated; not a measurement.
{"formula": "NaPb2AcSe4", "space_group": "I4/mmm", "property": "band gap", "method": {"name": "HSE06, without phonons or spin–orbit coupling, but for the values that name the coupling", "program": "dft", "known_error": "In our tests on 56 compounds of Tl, Pb or Bi, HSE06 without spin–orbit coupling missed the measured gap by 0.5 eV on average, and was usually too wide."}, "notes": ["The change that spin–orbit coupling makes to the gap is from HSE06 made self-consistent with it.", "The gap with the coupling is the one to compare with measurement.", "In our tests on 16 gaps under 4 eV, HSE06 with the coupling was 0.2 eV narrower than measured on average, and it can be 1 eV narrower in an ionic crystal.", "Coordinates of k are in the reciprocal axes of the conventional cell.", "The remaining notes are on the crystal's structure and ground state.", "The ground state's two gaps alone don't show whether spin–orbit coupling has inverted the bands."], "values": {"band_gap_eV": 1.26, "gap_type": "direct", "valence_top_at": "zone-boundary point k = (0.5, 0.5, 0)", "conduction_bottom_at": "zone-boundary point k = (0.5, 0.5, 0)", "least_direct_gap_eV": 1.26, "band_gap_with_spin_orbit_eV": 0.48, "least_direct_gap_with_spin_orbit_eV": 0.48}, "structure": {"cell": {"a": 6.166, "c": 12.335}, "sites": [["Na", "2a", 0, 0, 0], ["Pb", "4d", 0, 0.5, 0.25], ["Ac", "2b", 0, 0, 0.5], ["Se", "4c", 0, 0.5, 0], ["Se", "4e", 0, 0, 0.2486]], "relaxed_in": "r²SCAN+rVV10", "starting_structure": "a calculated one from the Alexandria database"}, "ground_state": {"method": "r²SCAN+rVV10", "program": "dft", "energy_above_hull_meV_per_atom": 0, "band_gap_eV": 1.09, "band_gap_with_spin_orbit_eV": 0.34, "magnetic_order": "none"}, "run_times": {"this_property": ["HSE06 single point with band energies (8 atoms, 75 k-points, bands at 5 k-points): 29 s on 32 vCPUs (Intel Xeon).", "HSE06+SOC single point with band energies (8 atoms, 75 k-points, bands at 1 k-point): 81 min on 32 vCPUs (Intel Xeon).", "Together these used 44 vCPU-hours."]}}